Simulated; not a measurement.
{"formula": "SrY3Se4", "space_group": "Cmmm", "property": "Bader charges", "method": {"name": "r²SCAN+rVV10, with Bader's analysis of the density", "program": "our DFT code", "known_error": "In our tests on over 100 crystals, our DFT code's and VASP's mean charges of an element differed by 0.01 e in the median, and by about 0.3 e at most, in perchlorates, where our DFT code's match a calculation with all the electrons."}, "notes": ["Sites are numbered by element in the order of the structure's list, and are given only where an element's atoms differ by 0.05 e or more.", "A Bader charge is not an oxidation state: in a salt it's usually smaller, and in an alloy it also counts how the atoms share the space.", "Our own script averages the atoms' charges, and gives any maximum of the density on a bond between two like atoms of a non-metal or metalloid to those atoms.", "Electrons between the atoms, as in an electride, count as an atom's unless the density has a maximum there."], "structure": {"cell": {"a": 8.295, "b": 11.689, "c": 4.113}, "sites": [["Sr", "2a", 0, 0, 0], ["Y", "2b", 0.5, 0, 0], ["Y", "4f", 0.25, 0.25, 0.5], ["Se", "4h", 0.2611, 0, 0.5], ["Se", "4i", 0, 0.255, 0]], "relaxed_in": "r²SCAN+rVV10", "starting_structure": "a calculated one from the Alexandria database"}, "values": {"mean_charges_e": {"Sr": 1.38, "Y": 1.71, "Se": -1.63}, "charges_of_unlike_sites_e": {"Se1": -1.6, "Se2": -1.66}, "mean_basin_volumes_Å3": {"Sr": 17.9, "Y": 16.5, "Se": 33.0}}, "ground_state": {"method": "r²SCAN+rVV10", "program": "our DFT code", "energy_above_hull_meV_per_atom": 31, "magnetic_order": "none"}, "run_times": {"this_property": ["Our DFT code, r²SCAN+rVV10 single point with Bader charges (8 atoms, 432 k-points): 29 s on 4 vCPUs (AMD EPYC)."]}}